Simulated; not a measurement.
{"formula": "CsMg4Pb2", "space_group": "R-3m", "property": "relaxed structure and formation energy", "method": {"name": "r²SCAN", "program": "dft", "known_error": "On alloys and other crystals with few anions or none in our tests, it missed measured formation enthalpies by 0.05 eV per atom and volumes by 1.5% on average. Its competing phases and elements may have used any of our builds. Put on one zero, their energies agreed within 0.13 meV per atom in nine of ten, but about one magnetic run in fifty ended in another state."}, "notes": ["A learned potential took the relaxation's first steps, and DFT finished it. No distortion of lower symmetry was looked for, except any that an order of spins or orbitals brings, so the crystal may be unstable against one.", "The values with spin–orbit coupling rest on a further run, with no atom moved. All the others leave it out.", "The hull is built from a list of measured and predicted phases of these elements, in the same method. Most of those were relaxed by a learned potential and then loosely by DFT, which in a few left the potential's cell as it was.", "Without spin–orbit coupling, which lowers free atoms of Tl, Pb, Bi and Po, the cohesive energy is too high.", "The states at the Fermi level are averaged over about 0.1 eV.", "A label such as Mg1 counts that element's sites, in the structure's order.", "The formation energy is relative to bcc Cs, hcp Mg and fcc Pb.", "Our list of phases has no other structure of this formula, so none was compared."], "values": {"formation_energy_eV_per_atom": -0.19, "energy_above_hull_meV_per_atom": 19, "cohesive_energy_eV_per_atom": 2.07, "band_gap_eV": 0.0, "states_at_fermi_level_per_eV_per_atom": 0.3, "unenhanced_sommerfeld_coefficient_mJ_per_K2_per_mol_of_atoms": 0.71, "density_g_per_cm3": 4.79, "volume_Å3_per_atom": 31.93, "magnetic_order": "none", "formation_energy_with_spin_orbit_eV_per_atom": -0.199, "band_gap_with_spin_orbit_eV": 0.0, "states_at_fermi_level_with_spin_orbit_per_eV_per_atom": 0.31, "dimensions_of_bonding": 3, "is_polar": false, "nearest_neighbours_Å": {"Mg–Pb": 2.98, "Cs–Pb": 4.04}, "neighbours": {"Cs": "6 Pb at 4.04 Å, 8 Mg (2 at 4.43 and 6 at 4.56 Å) and 6 Cs at 5.02 Å", "Mg1": "4 Pb (1 at 3.01 and 3 at 3.32 Å), 6 Mg (3 at 3.03 and 3 at 3.21 Å) and 1 Cs at 4.43 Å [3 more Mg at 3.70 Å]", "Mg2": "3 Pb at 2.98 Å, 4 Mg (3 at 3.03 and 1 at 3.21 Å) and 3 Cs at 4.56 Å [3 more Mg at 3.70 Å]", "Pb": "7 Mg (3 at 2.98, 1 at 3.01 and 3 at 3.32 Å) and 3 Cs at 4.04 Å"}, "lowest_mixture_of_other_formulas": [{"formula": "Cs2Mg5Pb3", "space_group": "I4/mmm", "share_of_atoms": 0.714, "formation_energy_eV_per_atom": -0.24, "structure_is_from": "OQMD"}, {"formula": "Mg2Pb", "space_group": "Fm-3m", "share_of_atoms": 0.214, "formation_energy_eV_per_atom": -0.173, "structure_is_from": "the Materials Project"}, {"formula": "Mg", "share_of_atoms": 0.071}], "energy_above_that_mixture_meV_per_atom": 19}, "structure": {"cell": {"a": 5.016, "c": 30.781}, "sites": [["Cs", "3a", 0, 0, 0], ["Mg", "6c", 0, 0, 0.1441], ["Mg", "6c", 0, 0, 0.4479], ["Pb", "6c", 0, 0, 0.2418]], "relaxed_in": "r²SCAN", "before_relaxation": {"source": "a calculated one from the Alexandria database", "space_group": "R-3m", "cell": {"a": 5.075, "c": 30.707}, "sites": [["Cs", "3a", 0, 0, 0], ["Mg", "6c", 0, 0, 0.1433], ["Mg", "6c", 0, 0, 0.4475], ["Pb", "6c", 0, 0, 0.2426]]}}, "notes_on_the_results": {"notes": ["The relaxed crystal is itself among the listed phases, one from Alexandria.", "No lower state came from starting with parallel or opposed spins."]}, "run_times": {"relaxation_and_ground_state": ["The learned potential PET-MAD, first guess at the structure, which DFT may not use (7 atoms): 22 s on 4 vCPUs (Intel Xeon).", "r²SCAN single point, 7 runs (7 atoms): from 7 s (196 k-points, light settings) to 28 s (196 k-points, spin-polarised, light settings) on 4 vCPUs (Intel Xeon), summing to 1.8 min.", "r²SCAN single point, 4 runs (14 atoms, spin-polarised, light settings): from 7 s (98 k-points) to 17 s (100 k-points) on 16 vCPUs (Intel Xeon), summing to 47 s.", "r²SCAN relaxation (7 atoms, 242 k-points, 5 steps): 8 s on 16 vCPUs (Intel Xeon).", "r²SCAN single point with band energies (7 atoms, 256 k-points, bands at 150 k-points): 10 s on 16 vCPUs (Intel Xeon).", "r²SCAN single point with density of states (7 atoms, 100 k-points, 800-point k-mesh for the density of states): 12 s on 4 vCPUs (Intel Xeon).", "r²SCAN+SOC single point with density of states (7 atoms, 100 k-points, 800-point k-mesh for the density of states): 19 s on 16 vCPUs (Intel Xeon).", "Together these used 32 vCPU-minutes."]}}